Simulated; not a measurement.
{"formula": "Sr2ZnPoO6", "space_group": "C2/m", "property": "electric field gradients and quadrupole couplings", "method": {"name": "r²SCAN", "program": "dft", "known_error": "In our tests on 74 crystals, 83 quadrupole couplings of various elements lay typically 10% from the measured ones, and within 25% four times in five, though small ones can be far off."}, "notes": ["The gradients are for atoms at rest. Vzz is the tensor's principal value of largest size. A coupling is the size of eQVzz/h, for the isotope's tabulated quadrupole moment Q (Stone, IAEA, INDC(NDS)-0833, 2021). A site's number counts its element's sites in the structure's order.", "Spin–orbit coupling is left out, which can move the gradients at and beside Po. In our tests it moved some heavy elements' by next to nothing, and Bi's in Bi₂Se₃ by over half.", "We haven't compared a gradient at Po with measurement, so the known error doesn't cover it.", "The remaining notes are on the crystal's structure and ground state.", "Nearly all the compounds of Po from which the hull is built are copies of like elements' compounds, so a missing competing phase is likelier than usual.", "The gap of an oxide of Zn, Cd, In or tetravalent Sn in r²SCAN is often half the real one."], "structure": {"cell": {"a": 9.93, "b": 5.724, "c": 5.8, "beta": 125.64}, "sites": [["Sr", "4i", 0.2508, 0, 0.7436], ["Zn", "2a", 0, 0, 0], ["Po", "2d", 0, 0.5, 0.5], ["O", "4i", 0.2524, 0, 0.1775], ["O", "8j", 0.0412, 0.251, 0.2953]], "relaxed_in": "r²SCAN", "starting_structure": "a guess, made by putting other elements into another crystal's structure, with its cell estimated from like compounds, by learned potentials and a fit to DFT's volumes"}, "values": {"sites": {"Sr": {"Vzz_1e21_V_per_m2": -4.17, "asymmetry": 0.51, "isotope": "87Sr", "quadrupole_coupling_size_MHz": 30.7, "highest_NQR_line_MHz": 5.02}, "Zn": {"Vzz_1e21_V_per_m2": 0.49, "asymmetry": 0.08, "Vzz_axis": "along b", "isotope": "67Zn", "quadrupole_coupling_size_MHz": 1.46, "highest_NQR_line_MHz": 0.437}, "Po": {"Vzz_1e21_V_per_m2": -1.59, "asymmetry": 0.7}, "O1": {"Vzz_1e21_V_per_m2": 12.5, "asymmetry": 0.01, "isotope": "17O", "quadrupole_coupling_size_MHz": 7.73, "highest_NQR_line_MHz": 2.32}, "O2": {"Vzz_1e21_V_per_m2": 12.5, "asymmetry": 0.02, "isotope": "17O", "quadrupole_coupling_size_MHz": 7.71, "highest_NQR_line_MHz": 2.31}}}, "ground_state": {"method": "r²SCAN", "program": "dft", "energy_above_hull_meV_per_atom": 0, "magnetic_order": "none"}, "run_times": {"this_property": ["r²SCAN single point with electric field gradients (10 atoms, 300 k-points): 27 s on 4 vCPUs (Intel Xeon)."]}}